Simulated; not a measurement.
{"formula": "AgHg2GaS4", "space_group": "I-42m", "property": "effective masses", "method": {"name": "r²SCAN without spin–orbit coupling or phonons, as the bare bands' conductivity masses, averaged over each edge's carriers at 300 K", "program": "The DFT code and BoltzTraP2 26.3.1"}, "notes": ["A carrier's mass is the harmonic mean over directions.", "The distance to the next band is the least at one k-point, among the states within 0.1 eV of the edge.", "The remaining notes are on the crystal's structure and ground state.", "r²SCAN puts Cu's and Ag's filled d levels too high, so such a compound's gap is typically 0.6 to 1.1 eV too narrow, and can close."], "caution": "Some of these results are doubtful; see the notes after them.", "values": {"electron_mass_mₑ": 0.1, "electron_masses_by_direction_mₑ": {"in the ab plane": 0.1, "along c": 0.096}, "electron_density_of_states_mass_mₑ": 0.092, "effective_density_of_conduction_states_at_300_K_per_cm3": 7e+17, "conduction_bottom_at": "Γ", "distance_to_the_next_conduction_band_eV": 2.99, "hole_mass_mₑ": 1.1, "hole_masses_by_direction_mₑ": {"in the ab plane": 1.2, "along c": 0.9}, "hole_density_of_states_mass_mₑ": 2.1, "effective_density_of_valence_states_at_300_K_per_cm3": 7.5e+19, "valence_top_at": "Γ", "distance_to_the_next_valence_band_eV": 0.08}, "structure": {"cell": {"a": 5.842, "c": 11.123}, "sites": [["Ag", "2a", 0, 0, 0], ["Hg", "4d", 0, 0.5, 0.25], ["Ga", "2b", 0, 0, 0.5], ["S", "8i", 0.2304, 0.2304, 0.3856]], "relaxed_in": "r²SCAN", "starting_structure": "a calculated one, made by putting other elements into a structure from the Materials Project or the Crystallography Open Database and relaxing it with the learned potential PET-OMat"}, "ground_state": {"method": "r²SCAN", "program": "dft", "energy_above_hull_meV_per_atom": 18, "magnetic_order": "none"}, "notes_on_the_results": {"notes": ["The gap of these bands, 0.54 eV, is well under HSE06's with spin–orbit coupling, 1.18, so a light band's mass is probably too light."], "on_the_method": {"known_error": "These bands' gap is far from HSE06's, which our tests don't cover, and a light band's mass can then be off by a factor of two or more."}}, "run_times": {"this_property": ["r²SCAN single point with band energies (8 atoms, 147 k-points, bands at 30 k-points): 12 s on 4 vCPUs (AMD EPYC).", "r²SCAN single point with band energies, 5 runs (8 atoms, 147 k-points): from 6 s (bands at 145 k-points) to 15 s (bands at 320 k-points) on 16 vCPUs (AMD EPYC), summing to 52 s.", "BoltzTraP2, band interpolation and Boltzmann transport (8 atoms, 4 bands, 614 irreducible k-points): 13 s on 4 vCPUs (Intel Xeon).", "Together these used 16 vCPU-minutes."]}}